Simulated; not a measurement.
{"formula": "Mg2AgIn8", "space_group": "P4/mmm", "property": "Bader charges", "method": {"name": "r²SCAN, with Bader's analysis of the density", "program": "our DFT code", "known_error": "In our tests on over 100 crystals, our DFT code's and VASP's mean charges of an element differed by 0.01 e in the median, and by about 0.3 e at most, in perchlorates, where our DFT code's match a calculation with all the electrons."}, "notes": ["Sites are numbered by element in the order of the structure's list, and are given only where an element's atoms differ by 0.05 e or more.", "A Bader charge is not an oxidation state: in a salt it's usually smaller, and in an alloy it also counts how the atoms share the space.", "Our own script averages the atoms' charges, and gives any maximum of the density on a bond between two like atoms of a non-metal or metalloid to those atoms.", "Electrons between the atoms, as in an electride, count as an atom's unless the density has a maximum there."], "structure": {"cell": {"a": 4.596, "c": 12.707}, "sites": [["Mg", "2g", 0, 0, 0.3235], ["Ag", "1a", 0, 0, 0], ["In", "2e", 0, 0.5, 0.5], ["In", "2h", 0.5, 0.5, 0.3133], ["In", "4i", 0, 0.5, 0.1388]], "relaxed_in": "r²SCAN", "starting_structure": "a calculated one from the Alexandria database"}, "values": {"mean_charges_e": {"Mg": 1.43, "Ag": -0.44, "In": -0.3}, "charges_of_unlike_sites_e": {"In1": -0.48, "In2": -0.54, "In3": -0.09}, "mean_basin_volumes_Å3": {"Mg": 8.6, "Ag": 22.3, "In": 28.6}}, "ground_state": {"method": "r²SCAN", "program": "our DFT code", "energy_above_hull_meV_per_atom": 37, "magnetic_order": "none"}, "run_times": {"this_property": ["Our DFT code, r²SCAN single point with Bader charges (11 atoms, 324 k-points): 29 s on 4 vCPUs (AMD EPYC)."]}}